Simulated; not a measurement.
{"formula": "Sr2ScRhO6", "space_group": "Fm-3m", "property": "magnetic moments under pressure", "method": {"name": "r²SCAN, from cells of slightly less and more volume with the shape and atoms relaxed, at 0 K", "program": "dft", "known_error": "In our tests of r²SCAN on three strongly magnetic metals, the net moment's fall with pressure was within 12% of the measured one in two of them, but three times too small in YFe₂, and in 29 crystals whose d ln m/d ln V was 1 or more, another meta-GGA found no magnetic order in half, and typically differed by a factor of two in the rest."}, "notes": ["The remaining notes are on the crystal's structure and ground state.", "Without a U, r²SCAN can turn an insulating oxide or halide with moments into a metal.", "r²SCAN can give a metal moments that are too large, or that the real one lacks, and can choose the wrong order."], "caution": "The crystal's structure or ground state is in some doubt; see the notes after the results.", "values": {"log_moment_slope_with_log_volume": 0.09, "hydrostatic_bulk_modulus_GPa": 165}, "structure": {"cell": {"a": 7.968}, "sites": [["Sr", "8c", 0.25, 0.25, 0.25], ["Sc", "4a", 0, 0, 0], ["Rh", "4b", 0.5, 0.5, 0.5], ["O", "24e", 0.2571, 0, 0]], "relaxed_in": "r²SCAN", "starting_structure": "a calculated one from the Alexandria database"}, "ground_state": {"method": "r²SCAN", "program": "dft", "energy_above_hull_meV_per_atom": 0, "magnetic_order": "ferromagnetic"}, "notes_on_the_results": {"notes": ["With 2% less and more volume (steps of 0.02 in ln V), and the shape and atoms relaxed, in the same magnetic order, the pressure changes by +3.44 and −3.14 GPa, which is a bulk modulus of 165 GPa.", "The integral of the spin density's size, which is 0.21 μB per atom, changes by −0.17% when squeezed and by +0.18% when stretched, so d ln m/d ln V is 0.09. The net moment doesn't change.", "The remaining notes are on the crystal's structure and ground state.", "The Rh ions lie on a symmetry axis and, by a rough count from the net moment, may have their d level partly filled. Uniform strains that split it led to no clearly lower state, but no run started from a Jahn–Teller distortion that alternates from ion to ion. So r²SCAN could have missed a gap that needs such a distortion, or an order of the orbitals or charges.", "The ground state leaves out spin–orbit coupling, which is strong on Rh, and can change or remove the moments, and with them the order and any gap."]}, "run_times": {"this_property": ["r²SCAN relaxation in a fixed cell, 3 runs (10 atoms, 9×9×9 k-mesh, spin-polarised): from 7 s (1 step) to 10 s (3 steps) on 16 vCPUs (AMD EPYC), summing to 27 s."]}}